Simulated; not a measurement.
{"molecule": "PtCl2(CO)2", "what": "How dicarbonyldichloroplatinum ionises, takes up an electron and breaks into ions, in the gas", "formula": "C2Cl2O2Pt", "ligands": {"CO": "carbonyl"}, "about": "Each species is calculated as one molecule in vacuum, in its lowest form found. Molecules are chosen to fill series, and some have never been made.", "series": ["The ions of MCl2(CO)2, in the gas", "The ions of PtClₙ(CO)2, in the gas", "The ions of PtCl2(CO)ₙ, in the gas", "Ions by the loss of Cl from MCl2(CO)2, in the gas", "Ions by the loss of Cl from PtCl2(CO)ₙ, in the gas", "Ions by the loss of CO from MCl2(CO)2, in the gas", "Ions by the loss of CO from PtClₙ(CO)2, in the gas"], "method": {"program": "PySCF 2.15.1, with density fitting. Our own code converges most of its orbitals, by direct minimisation, moves the atoms, and does some of its sums in a faster order.", "structures": "Relaxed in ωB97X-D3(BJ) and def2-TZVP (def2-SVP on C and H past 12 atoms), with core potentials beyond Kr, and with diffuse s and p functions for an anion. Differences of its forces gave the harmonic vibrations. Hirshfeld's charges and spins rest on spherical, spin-restricted Hartree–Fock atoms in their ground configurations, with fractional fillings.", "search": "A neutral's shapes, conformers and spins were searched with the learned potential OrbMol-v2, and then with DFT. Each ion was relaxed in its likely spins, first in def2-SVP, from the neutral's structure, from forms that the potential proposed and, with up to 8 atoms, from stretched and bent ones. It's the lowest form that any start reached, even if its bonds changed. Other isomers weren't searched for, and may lie lower. For PtCl(CO)2⁻, a low form with other bonds that the search had passed over was then tried in ωB97M-V. Whatever its spin, such a further form is given only if, with the shared terms, it's over 0.05 eV below the first in ωB97M-V, and below it in another functional too.", "energies": "Differences of single points on those structures, with all electrons and scalar relativity (X2C), in x2c-TZVPPall with diffuse s, p and d functions (on H, x2c-TZVPall with a diffuse s). Each electronic state is the lowest found in ωB97X-D3(BJ), and the other methods start from it. Open shells are unrestricted, and so is a singlet where that was found to lower it. The main method is ωB97M-V, whose VV10 term is added after convergence, and B2GP-PLYP is a double hybrid. Each species has the spin that is lowest in ωB97M-V, unless all three other functionals put another lower. PBE0, and r²SCAN more so, tend to spread a hole or an extra electron too widely, which makes such ions too stable. An anion counts only if it holds its electron, in ωB97M-V and at its own structure, since the energy of one that doesn't depends on the basis.", "CCSD(T)": "On BHandHLYP's determinant of the same state, in x2c-QZVPPall with diffuse s to f functions (on H, x2c-TZVPPall with diffuse s and p). The empty orbitals are cut to the natural ones with fillings over about 10⁻⁴, and MP2 adds the rest. The valence is correlated, with the outer core of groups 1 to 12 and the filled d shell of groups 13 and 14. It isn't extrapolated to a complete basis.", "shared_terms": "Every method's value includes the same spin–orbit shift, from two-component X2C with Boettger's screening, in a split-valence basis, with 30% exact and 70% non-collinear Slater exchange, whose spin part is scaled where a transition metal's spin would otherwise change. In tests that scaling itself lowered a state by up to 0.14 eV (2% of an ionisation energy), and which states had it isn't recorded. The shift can also miss much of a degenerate level's lowering, which matters most in small radicals of heavy metals. Adiabatic values and thresholds are for 0 K, with the same unscaled zero-point energies. Vertical ones have none. An affinity is positive where the anion lies below the neutral.", "neutrals_whose_search_was_refined_in_PBE0-D3(BJ)_in_dft": ["CO"]}, "checks_against_measurements": ["On 24 measured vertical ionisation energies of transition metals' compounds (d⁰ and d¹⁰ halides and oxides, metallocenes and two carbonyls), ωB97M-V is off by a mean of 0.22 eV (2.3%), which passes the limit of 5% that was set beforehand, as do its trends. It had no case like this one, so this counts as unchecked.", "On 23 measured adiabatic ionisation energies of transition metals' compounds (small oxides, carbonyls, Cp compounds and three monofluorides), ωB97M-V is off by a mean of 0.22 eV (2.9%), which passes the limit of 5% that was set beforehand, as do its trends. It had no case like this one, so this counts as unchecked.", "On 36 measured adiabatic electron affinities of transition metals' compounds (mostly oxides and carbonyls, with only two halides), ωB97M-V is off by a mean of 0.20 eV (9.8%), which passes the limit of 12% that was set beforehand, as do its trends. It had no case like this one, so this counts as unchecked.", "On 14 measured vertical detachment energies (two thirds of them of metal halides' closed-shell anions), ωB97M-V is off by a mean of 0.13 eV (2.7%), but that is too few to judge. It gave no value for 1 more. Its mean signed error is -2.0%, and its largest is 0.22 eV. Its differences between related molecules are 17% off, and 5 of the 5 that are clearly not zero have the right sign. The other methods' mean errors are PBE0-D3(BJ) 11.1% on 14, r²SCAN-D4 15.0% on 14, B2GP-PLYP-D3(BJ) 5.4% on 14, CCSD(T) 1.2% on 14.", "On 16 measured thresholds of dissociative ionisation (of halomethanes, three hydrides and three carbonyls), ωB97M-V is off by a mean of 0.25 eV (2.1%), which passes the limit of 3% that was set beforehand, as do its trends. It had no case like this one, so this counts as unchecked.", "Vertical affinities and the other thresholds have no check of their own."], "check_of_the_search": "120 of these molecules, of up to 25 atoms, were drawn at random and calculated again from other starts, with twice the search. Of 63 main-group ones, 59 kept their ionisation energies and adiabatic affinity within 0.05 eV (about 0.5% of an ionisation energy), and in 1 a value changed by over 0.2 eV or only one search found the ion. Of 57 with a transition metal, 54 kept their ionisation energies and adiabatic affinity within 0.05 eV (about 0.5% of an ionisation energy), and in none a value changed by over 0.2 eV or only one search found the ion.", "check_in_a_second_code": "Psi4 1.11 repeated ωB97M-V's single points for 56 small molecules drawn at random, from its own first guess and with no search for the electronic state. Of 99 adiabatic ionisation energies and affinities, 88 agree within 0.02 eV (about 0.2% of an ionisation energy, or 1% of an affinity), and 9 differ by over 0.1 eV. In 8 of those Psi4's total energies are the higher, as they would be if it stopped in a higher state. The median difference is 0.3 meV. ", "ionisation": {"vertical_ionisation_energy": {"eV": {"ωB97M-V": 10.23, "PBE0-D3(BJ)": 10.03, "r²SCAN-D4": 9.91, "B2GP-PLYP-D3(BJ)": 10.15, "CCSD(T)": 10.25}, "agreement": "They agree on its sign, and span 0.34 eV (3% of ωB97M-V's).", "of_which_eV": {"spin–orbit": -0.04}}, "adiabatic_ionisation_energy": {"eV": {"ωB97M-V": 9.71, "PBE0-D3(BJ)": 9.65, "r²SCAN-D4": 9.64, "B2GP-PLYP-D3(BJ)": 9.71, "CCSD(T)": 9.75}, "agreement": "They agree on its sign, and span 0.11 eV (1% of ωB97M-V's).", "of_which_eV": {"zero-point": -0.01, "spin–orbit": -0.04}}, "the_ion's_relaxation_from_the_neutral's_structure_in_ωB97M-V_eV": -0.52, "the_orbital_that_is_emptied_in_ωB97M-V": {"percent_on": {"Cl 3p": 82, "Pt 5d": 16}, "rms_radius_Å": 2.0, "without_that_electron_it_is_a": "doublet"}}, "attachment": {"vertical_electron_affinity": {"eV": {"ωB97M-V": 1.07, "PBE0-D3(BJ)": 1.21, "r²SCAN-D4": 1.22, "B2GP-PLYP-D3(BJ)": 1.01, "CCSD(T)": 0.97}, "agreement": "They agree on its sign, and span 0.25 eV (23% of ωB97M-V's).", "of_which_eV": {"spin–orbit": 0.03}}, "adiabatic_electron_affinity": {"eV": {"ωB97M-V": 1.79, "PBE0-D3(BJ)": 1.89, "r²SCAN-D4": 1.98, "B2GP-PLYP-D3(BJ)": 1.81, "CCSD(T)": 1.78}, "agreement": "They agree on its sign, and span 0.20 eV (11% of ωB97M-V's).", "of_which_eV": {"zero-point": 0.07, "spin–orbit": -0.02}}, "anion's_vertical_detachment_energy": {"eV": {"ωB97M-V": 2.87, "PBE0-D3(BJ)": 3.0, "r²SCAN-D4": 3.01, "B2GP-PLYP-D3(BJ)": 2.88, "CCSD(T)": 2.8}, "agreement": "They agree on its sign, and span 0.21 eV (7% of ωB97M-V's).", "of_which_eV": {"spin–orbit": 0.0}}, "the_ion's_relaxation_from_the_neutral's_structure_in_ωB97M-V_eV": -0.69, "the_extra_electron's_orbital_in_the_relaxed_anion_in_ωB97M-V": {"percent_on": {"C 2p": 30, "Pt 5d": 21, "Cl 3p": 18, "O 2p": 16, "C 2s": 9}, "rms_radius_Å": 2.2, "without_that_electron_it_is_a": "singlet"}}, "breaking": {"a_threshold_is": "The least energy that an electron has to bring, for two parts at rest in their lowest forms. An ion can appear later than that, since no barrier or rate of breaking is calculated, and attachment happens only at the molecule's resonances, which aren't calculated either. A negative threshold means that the step gives out energy. To break a bond into neutrals or an ion pair, an electron usually has to excite the molecule first, which can take several eV more than the energy given. Only the breaks that are listed were calculated, and another, such as one within a ligand or the loss of H2 or HX, may need less.", "breaks": [{"parts": [{"species": "PtCl(CO)2", "name": "dicarbonylchloroplatinum", "spins": {"PtCl(CO)2": "doublet", "PtCl(CO)2⁺": "singlet", "PtCl(CO)2⁻": "singlet"}, "in_ωB97M-V_eV": {"adiabatic ionisation energy": 8.43, "adiabatic electron affinity": 2.99}}, {"species": "Cl", "name": "chlorine atom", "spins": {"Cl": "doublet", "Cl⁺": "triplet", "Cl⁻": "singlet"}, "in_ωB97M-V_eV": {"adiabatic ionisation energy": 12.99, "adiabatic electron affinity": 3.59}}], "thresholds": [{"bond dissociation energy at 0 K": "PtCl2(CO)2 → PtCl(CO)2 + Cl", "eV": {"ωB97M-V": 3.32, "PBE0-D3(BJ)": 3.33, "r²SCAN-D4": 3.37, "B2GP-PLYP-D3(BJ)": 3.35, "CCSD(T)": 3.36}, "agreement": "They agree on its sign, and span 0.05 eV (2% of ωB97M-V's).", "of_which_eV": {"zero-point": -0.09, "spin–orbit": -0.03}}, {"dissociative ionisation": "e⁻ + PtCl2(CO)2 → PtCl(CO)2⁺ + Cl + 2 e⁻", "eV": {"ωB97M-V": 11.75, "PBE0-D3(BJ)": 11.78, "r²SCAN-D4": 11.88, "B2GP-PLYP-D3(BJ)": 11.79, "CCSD(T)": 11.75}, "agreement": "They agree on its sign, and span 0.13 eV (1% of ωB97M-V's).", "of_which_eV": {"zero-point": -0.04, "spin–orbit": -0.04}, "dissociation_energy_of_PtCl2(CO)2⁺_into_these_in_ωB97M-V_eV": 2.04}, {"dissociative ionisation": "e⁻ + PtCl2(CO)2 → PtCl(CO)2 + Cl⁺ + 2 e⁻", "eV": {"ωB97M-V": 16.31, "PBE0-D3(BJ)": 16.3, "r²SCAN-D4": 16.4, "B2GP-PLYP-D3(BJ)": 16.24, "CCSD(T)": 16.26}, "agreement": "They agree on its sign, and span 0.16 eV (1% of ωB97M-V's).", "of_which_eV": {"zero-point": -0.09, "spin–orbit": 0.0}, "dissociation_energy_of_PtCl2(CO)2⁺_into_these_in_ωB97M-V_eV": 6.6}, {"dissociative attachment": "e⁻ + PtCl2(CO)2 → PtCl(CO)2⁻ + Cl", "eV": {"ωB97M-V": 0.34, "PBE0-D3(BJ)": 0.27, "r²SCAN-D4": 0.23, "B2GP-PLYP-D3(BJ)": 0.06, "CCSD(T)": 0.22}, "agreement": "They agree on its sign, and span 0.28 eV (82% of ωB97M-V's).", "of_which_eV": {"zero-point": -0.09, "spin–orbit": -0.02}, "dissociation_energy_of_PtCl2(CO)2⁻_into_these_in_ωB97M-V_eV": 2.12}, {"dissociative attachment": "e⁻ + PtCl2(CO)2 → PtCl(CO)2 + Cl⁻", "eV": {"ωB97M-V": -0.26, "PBE0-D3(BJ)": -0.19, "r²SCAN-D4": -0.2, "B2GP-PLYP-D3(BJ)": -0.16, "CCSD(T)": -0.17}, "agreement": "They agree on its sign, and span 0.10 eV (38% of ωB97M-V's).", "of_which_eV": {"zero-point": -0.09, "spin–orbit": 0.01}, "dissociation_energy_of_PtCl2(CO)2⁻_into_these_in_ωB97M-V_eV": 1.52}, {"ion pair": "e⁻ + PtCl2(CO)2 → PtCl(CO)2⁺ + Cl⁻ + e⁻", "eV": {"ωB97M-V": 8.16, "PBE0-D3(BJ)": 8.26, "r²SCAN-D4": 8.31, "B2GP-PLYP-D3(BJ)": 8.28, "CCSD(T)": 8.23}, "agreement": "They agree on its sign, and span 0.15 eV (2% of ωB97M-V's).", "of_which_eV": {"zero-point": -0.04, "spin–orbit": 0.0}}]}, {"parts": [{"species": "PtCl2(CO)", "name": "carbonyldichloroplatinum", "spins": {"PtCl2(CO)": "singlet", "PtCl2(CO)⁺": "doublet", "PtCl2(CO)⁻": "doublet"}, "in_ωB97M-V_eV": {"adiabatic ionisation energy": 9.89, "adiabatic electron affinity": 3.18}}, {"species": "CO", "name": "carbon monoxide", "spins": {"CO": "singlet", "CO⁺": "doublet"}, "in_ωB97M-V_eV": {"adiabatic ionisation energy": 14.21}, "notes": ["No form of CO⁻ was found that holds its electron and lies less than 1 eV above CO, in ωB97X-D3(BJ) and without zero-point energy."]}], "thresholds": [{"bond dissociation energy at 0 K": "PtCl2(CO)2 → PtCl2(CO) + CO", "eV": {"ωB97M-V": 1.73, "PBE0-D3(BJ)": 1.91, "r²SCAN-D4": 1.99, "B2GP-PLYP-D3(BJ)": 1.91, "CCSD(T)": 1.77}, "agreement": "They agree on its sign, and span 0.26 eV (15% of ωB97M-V's).", "of_which_eV": {"zero-point": -0.11, "spin–orbit": 0.03}}, {"dissociative ionisation": "e⁻ + PtCl2(CO)2 → PtCl2(CO)⁺ + CO + 2 e⁻", "eV": {"ωB97M-V": 11.61, "PBE0-D3(BJ)": 11.62, "r²SCAN-D4": 11.55, "B2GP-PLYP-D3(BJ)": 11.68, "CCSD(T)": 11.65}, "agreement": "They agree on its sign, and span 0.13 eV (1% of ωB97M-V's).", "of_which_eV": {"zero-point": -0.1, "spin–orbit": -0.05}, "dissociation_energy_of_PtCl2(CO)2⁺_into_these_in_ωB97M-V_eV": 1.9}, {"dissociative ionisation": "e⁻ + PtCl2(CO)2 → PtCl2(CO) + CO⁺ + 2 e⁻", "eV": {"ωB97M-V": 15.94, "PBE0-D3(BJ)": 15.89, "r²SCAN-D4": 15.83, "B2GP-PLYP-D3(BJ)": 15.93, "CCSD(T)": 15.77}, "agreement": "They agree on its sign, and span 0.17 eV (1% of ωB97M-V's).", "of_which_eV": {"zero-point": -0.1, "spin–orbit": 0.03}, "dissociation_energy_of_PtCl2(CO)2⁺_into_these_in_ωB97M-V_eV": 6.23}, {"dissociative attachment": "e⁻ + PtCl2(CO)2 → PtCl2(CO)⁻ + CO", "eV": {"ωB97M-V": -1.45, "PBE0-D3(BJ)": -1.22, "r²SCAN-D4": -1.19, "B2GP-PLYP-D3(BJ)": -1.3, "CCSD(T)": -1.41}, "agreement": "They agree on its sign, and span 0.26 eV (18% of ωB97M-V's).", "of_which_eV": {"zero-point": -0.13, "spin–orbit": 0.04}, "dissociation_energy_of_PtCl2(CO)2⁻_into_these_in_ωB97M-V_eV": 0.33}, {"ion pair": "e⁻ + PtCl2(CO)2 → PtCl2(CO)⁻ + CO⁺ + e⁻", "eV": {"ωB97M-V": 12.76, "PBE0-D3(BJ)": 12.75, "r²SCAN-D4": 12.64, "B2GP-PLYP-D3(BJ)": 12.72, "CCSD(T)": 12.59}, "agreement": "They agree on its sign, and span 0.17 eV (1% of ωB97M-V's).", "of_which_eV": {"zero-point": -0.12, "spin–orbit": 0.04}}]}], "notes": ["In ωB97M-V the lowest dissociative ionisation here is e⁻ + PtCl2(CO)2 → PtCl2(CO)⁺ + CO + 2 e⁻, at 11.61 eV. It's the lowest in the other methods too.", "In ωB97M-V the lowest dissociative attachment here is e⁻ + PtCl2(CO)2 → PtCl2(CO)⁻ + CO, at -1.45 eV. It's the lowest in the other methods too."]}, "structures": [{"species": "PtCl2(CO)2", "spin": "singlet", "spins_relaxed": ["singlet", "triplet"], "starts_relaxed": {"by the learned potential": 22, "by DFT": 13}, "in_ωB97X-D3(BJ)": {"parts": [{"part": "Pt", "count": 1, "Hirshfeld_charge_e": 0.35}, {"part": "Cl", "count": 2, "distances_Å": {"Pt–Cl": 2.282}, "Hirshfeld_charge_e": -0.27}, {"part": "CO", "count": 2, "distances_Å": {"Pt–C": 1.904}, "Hirshfeld_charge_e": 0.1}], "angles_degrees": {"C–Pt–C": [98], "C–Pt–Cl": [85, 177], "Cl–Pt–Cl": [92]}, "zero_point_energy_eV": 0.541, "harmonic_wavenumbers_cm⁻¹": "83 96 104 106 154 374 396 437 462 469 482 498 562 2234 2276", "atoms_Å": "Pt 0.000 0.000 0.000; Cl -1.177 1.067 1.639; Cl 1.217 -1.170 1.535; C -1.068 1.023 -1.199; O -1.712 1.640 -1.885; C 1.035 -0.939 -1.294; O 1.661 -1.505 -2.038"}}, {"species": "PtCl2(CO)2⁺", "spin": "doublet", "⟨S²⟩_in_ωB97M-V": 0.76, "starts_relaxed": {"by the learned potential": 21, "by DFT": 8}, "in_ωB97X-D3(BJ)": {"parts": [{"part": "Pt", "count": 1, "Hirshfeld_charge_e": 0.51, "Hirshfeld_spin": 0.44}, {"part": "Cl", "count": 2, "distances_Å": {"Pt–Cl": 2.214}, "Hirshfeld_charge_e": -0.01, "Hirshfeld_spin": 0.29}, {"part": "CO", "count": 2, "distances_Å": {"Pt–C": 1.987}, "Hirshfeld_charge_e": 0.26, "Hirshfeld_spin": -0.01}], "angles_degrees": {"C–Pt–C": [180], "C–Pt–Cl": [90], "Cl–Pt–Cl": [180]}, "zero_point_energy_eV": 0.536, "harmonic_wavenumbers_cm⁻¹": "70 88 91 101 151 326 345 412 430 438 443 492 532 2342 2378", "atoms_Å": "Pt 0.000 0.000 0.000; Cl -1.914 1.113 -0.008; Cl 1.915 -1.112 0.006; C -0.558 -0.973 -1.640; O -0.870 -1.520 -2.558; C 0.557 0.970 1.643; O 0.867 1.514 2.563"}}, {"species": "PtCl2(CO)2⁻", "spin": "doublet", "⟨S²⟩_in_ωB97M-V": 0.76, "starts_relaxed": {"by the learned potential": 18, "by DFT": 8}, "in_ωB97X-D3(BJ)": {"parts": [{"part": "Pt", "count": 1, "Hirshfeld_charge_e": 0.23, "Hirshfeld_spin": 0.29}, {"part": "Cl", "count": 1, "distances_Å": {"Pt–Cl": 2.35}, "Hirshfeld_charge_e": -0.42, "Hirshfeld_spin": 0.04}, {"part": "Cl", "count": 1, "distances_Å": {"Pt–Cl": 2.435}, "Hirshfeld_charge_e": -0.47, "Hirshfeld_spin": 0.11}, {"part": "CO", "count": 1, "distances_Å": {"Pt–C": 2.008}, "Hirshfeld_charge_e": -0.27, "Hirshfeld_spin": 0.53}, {"part": "CO", "count": 1, "distances_Å": {"Pt–C": 1.853}, "Hirshfeld_charge_e": -0.07, "Hirshfeld_spin": 0.03}], "angles_degrees": {"C–Pt–C": [94], "C–Pt–Cl": [87, 88, 173, 174], "Cl–Pt–Cl": [92]}, "zero_point_energy_eV": 0.469, "harmonic_wavenumbers_cm⁻¹": "51 59 85 99 129 251 267 309 332 412 482 509 537 1904 2147", "atoms_Å": "Pt 0.000 0.000 0.000; Cl -1.290 0.956 1.715; Cl 1.216 -1.404 1.574; C -1.153 1.005 -1.301; O -1.045 1.910 -2.026; C 1.167 -0.593 -1.311; O 1.895 -0.977 -2.100"}}], "run_times": ["search over shapes, conformers and spins, with the learned potential OrbMol-v2, 3 runs (5 to 7 atoms): 28 to 32 s each on 4 vCPUs (AMD EPYC).", "ωB97X-D3(BJ) relaxations of a neutral species, with its vibrations, and its single points in four functionals and with spin–orbit coupling, and its ions at that structure, its Hartree–Fock orbitals and its dipole in small fields, in PySCF, 3 runs (5 to 7 atoms): 598 to 1,390 s each on 8 vCPUs (AMD EPYC, Intel Xeon).", "CCSD(T) in a quadruple-zeta basis, in PySCF, 6 runs (7 atoms): 631 to 14,162 s each on 32 vCPUs (AMD EPYC, Intel Xeon).", "search over the ions' shapes, conformers and spins, with the learned potential OrbMol-v2, 3 runs (5 to 7 atoms): 22 to 43 s each on 4 vCPUs (AMD EPYC).", "ωB97X-D3(BJ) relaxations of a cation, with its vibrations, and its single points in four functionals and with spin–orbit coupling, in PySCF, 3 runs (5 to 7 atoms): 431 to 1,303 s each on 8 vCPUs (AMD EPYC).", "ωB97X-D3(BJ) relaxations of an anion, with its vibrations, and its single points in four functionals and with spin–orbit coupling, in PySCF, 3 runs (5 to 7 atoms): 634 to 1,533 s each on 8 vCPUs (AMD EPYC).", "CCSD(T) in a quadruple-zeta basis, in PySCF, 12 runs (5 to 6 atoms): 286 to 2,794 s each on 16 vCPUs (AMD EPYC, Intel Xeon).", "ωB97X-D3(BJ) relaxations of an anion, with a single point in ωB97M-V, in PySCF (6 atoms): 177 s on 4 vCPUs (AMD EPYC).", "ωB97X-D3(BJ) relaxations of a neutral species, with its vibrations, and its single points in four functionals and with spin–orbit coupling, and its ions at that structure, its Hartree–Fock orbitals and its dipole in small fields, in PySCF, 2 runs (1 to 2 atoms): 20 to 21 s each on 4 vCPUs (AMD EPYC).", "CCSD(T) in a quadruple-zeta basis, in PySCF, 5 runs (1 to 2 atoms): 6 to 11 s each on 4 vCPUs (AMD EPYC).", "ωB97X-D3(BJ) relaxations of a cation, with its vibrations, and its single points in four functionals and with spin–orbit coupling, in PySCF, 2 runs (1 to 2 atoms): 14 to 26 s each on 4 vCPUs (AMD EPYC).", "ωB97X-D3(BJ) relaxations of an anion, with its vibrations, and its single points in four functionals and with spin–orbit coupling, in PySCF (1 atoms): 13 s on 4 vCPUs (AMD EPYC).", "ωB97X-D3(BJ) relaxations of an anion, in PySCF (2 atoms): 14 s on 4 vCPUs (AMD EPYC)."]}